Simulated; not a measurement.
{"formula": "Co2P", "space_group": "Pm", "property": "electric field gradients and quadrupole couplings", "method": {"name": "r²SCAN", "program": "dft", "known_error": "In our tests on 74 crystals, none a known magnet or with a U, 83 quadrupole couplings lay typically 10% from the measured ones, but small ones can be far off, and in four salts with nearly degenerate d orbitals Fe's Mössbauer splittings were mostly 1.6 to 3 times too large."}, "notes": ["The gradients are for atoms at rest. Vzz is the tensor's principal value of largest size. A coupling is the size of eQVzz/h, for the isotope's tabulated quadrupole moment Q (Stone, IAEA, INDC(NDS)-0833, 2021). A site's number counts its element's sites in the structure's order.", "The gradients are those of the magnetic state, whose order, uneven filling of the orbitals or slight distortion can give a site a gradient or an asymmetry that the structure's symmetry forbids. Where it makes a site's atoms differ, the largest is given. An NQR line leaves out the hyperfine field of that order, which would split it.", "The remaining notes are on the crystal's structure and ground state.", "The crystal's structure is within 0.1 Å of space group P-6.", "r²SCAN puts the magnetic metals Cr, Fe and Co too low in energy beside many of their compounds, so one that has been made can seem unstable, most of all where that element is among its competing phases.", "A non-collinear magnetic order, of which none was calculated, may be lower.", "r²SCAN can give a metal moments that are too large, or that the real one lacks, and can choose the wrong order."], "caution": "Some of these results are doubtful; see the notes after them.", "structure": {"cell": {"a": 5.678, "b": 3.4, "c": 5.69, "beta": 119.65}, "sites": [["Co", "1a", 0, 0, 0], ["Co", "1a", 0.252, 0, 0.5182], ["Co", "1a", 0.5178, 0, 0.273], ["Co", "1b", 0.2833, 0.5, 0.8777], ["Co", "1b", 0.6391, 0.5, 0.6684], ["Co", "1b", 0.846, 0.5, 0.2411], ["P", "1a", 0.5895, 0, 0.9301], ["P", "1a", 0.9233, 0, 0.597], ["P", "1b", 0.2536, 0.5, 0.2601]], "relaxed_in": "r²SCAN", "starting_structure": "a calculated one from the Materials Project"}, "values": {"sites": {"Co1": {"Vzz_1e21_V_per_m2": 0.89, "asymmetry": 0.84, "Vzz_axis": "at 29° to its shortest bond (to P)", "isotope": "59Co", "quadrupole_coupling_size_MHz": 9.04, "highest_NQR_line_MHz": 1.79}, "Co2": {"Vzz_1e21_V_per_m2": 1.76, "asymmetry": 0.15, "Vzz_axis": "at 19° to its shortest bond (to P)", "isotope": "59Co", "quadrupole_coupling_size_MHz": 17.9, "highest_NQR_line_MHz": 3.83}, "Co3": {"Vzz_1e21_V_per_m2": 1.29, "asymmetry": 0.11, "Vzz_axis": "along a", "isotope": "59Co", "quadrupole_coupling_size_MHz": 13.1, "highest_NQR_line_MHz": 2.79}, "Co4": {"Vzz_1e21_V_per_m2": 4.7, "asymmetry": 0.66, "Vzz_axis": "along a", "isotope": "59Co", "quadrupole_coupling_size_MHz": 47.8, "highest_NQR_line_MHz": 9.76}, "Co5": {"Vzz_1e21_V_per_m2": 6.24, "asymmetry": 0.77, "Vzz_axis": "at 67° to its shortest bond (to P)", "isotope": "59Co", "quadrupole_coupling_size_MHz": 63.4, "highest_NQR_line_MHz": 12.7}, "Co6": {"Vzz_1e21_V_per_m2": 5.28, "asymmetry": 0.85, "Vzz_axis": "at 57° to its shortest bond (to P)", "isotope": "59Co", "quadrupole_coupling_size_MHz": 53.6, "highest_NQR_line_MHz": 10.6}, "P1": {"Vzz_1e21_V_per_m2": 2.39, "asymmetry": 0.21}, "P2": {"Vzz_1e21_V_per_m2": 4.86, "asymmetry": 0.04}, "P3": {"Vzz_1e21_V_per_m2": -1.78, "asymmetry": 0.12}}}, "ground_state": {"method": "r²SCAN", "program": "dft", "energy_above_hull_meV_per_atom": 59, "magnetic_order": "antiferromagnetic"}, "notes_on_the_results": {"notes": ["By Löwdin's projections, Co4's d orbitals hold 7.91 electrons, and dxy + dx²−y² − (dxz + dyz)/2 − dz² is +0.14, with z along the axis of Vzz; Co5's d orbitals hold 7.91 electrons, and dxy + dx²−y² − (dxz + dyz)/2 − dz² is +0.18, with z along the axis of Vzz; Co6's d orbitals hold 7.90 electrons, and dxy + dx²−y² − (dxz + dyz)/2 − dz² is +0.16, with z along the axis of Vzz. These counts move charge from anions to cations, so they compare only between sites with like neighbours, and to about 0.03 electron. A positive imbalance makes Vzz more positive, but uneven p orbitals, which aren't counted, often outweigh it.", "At P1, P2 and P3, a coarser mesh of k-points may change the gradient by up to a quarter, or by 0.04 × 10²¹ V/m² where it is small.", "Where the asymmetry is near 1, Vzz's sign and axis say little.", "The remaining notes are on the crystal's structure and ground state.", "The crystal's relaxation began in space group P-62m with 9 atoms in the primitive cell, and didn't keep that symmetry.", "The crystal lies 59 meV per atom above another structure of this formula, one built by analogy with a form of Rh₂P, in space group Fm-3m.", "Another structure of this formula, a measured one (COD 9009202) in space group Pnma, lies 9 meV per atom below the crystal.", "The ground state's bands, in r²SCAN, touch or overlap only slightly, and that functional can close a real gap."]}, "run_times": {"this_property": ["r²SCAN single point with electric field gradients, 2 runs (18 atoms, spin-polarised): 3.2 min (480 k-points) and 5.8 min (980 k-points) on 16 vCPUs (AMD EPYC).", "r²SCAN single point (18 atoms, 750 k-points, spin-polarised): 4.3 min on 16 vCPUs (AMD EPYC).", "Together these used 3.5 vCPU-hours."]}}